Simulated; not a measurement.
{"formula": "CaScNpO6", "space_group": "P-31c", "property": "electric field gradients and quadrupole couplings", "method": {"name": "r²SCAN", "program": "dft", "known_error": "In our tests on 74 crystals, 83 quadrupole couplings of various elements lay typically 10% from the measured ones, and within 25% four times in five, though small ones can be far off."}, "notes": ["The gradients are for atoms at rest. Vzz is the tensor's principal value of largest size. A coupling is the size of eQVzz/h, for the isotope's tabulated quadrupole moment Q (Stone, IAEA, INDC(NDS)-0833, 2021). The gradients are calculated with harder PAW data than usual, which can change the gradients at elements other than Np by about a tenth.", "Spin–orbit coupling is left out, which can move the gradients at and beside Np. In our tests it moved some heavy elements' by next to nothing, and Bi's in Bi₂Se₃ by over half.", "The remaining notes are on the crystal's structure and ground state.", "Where empty 5f levels set the gap, that in r²SCAN can be far narrower than a hybrid functional's, and we haven't tested it against measurement.", "With spin–orbit coupling a gap in r²SCAN is usually too narrow, so it needn't be nearer the real one than the gap without."], "structure": {"cell": {"a": 5.515, "c": 9.615}, "sites": [["Ca", "2b", 0, 0, 0], ["Sc", "2c", "1/3", "2/3", 0.25], ["Np", "2d", "2/3", "1/3", 0.25], ["O", "12i", 0.0126, 0.3678, 0.6402]], "relaxed_in": "r²SCAN", "starting_structure": "a calculated one from the Alexandria database"}, "values": {"sites": {"Ca": {"Vzz_1e21_V_per_m2": 0.45, "asymmetry": 0.0, "isotope": "43Ca", "quadrupole_coupling_size_MHz": 0.449, "highest_NQR_line_MHz": 0.096}, "Sc": {"Vzz_1e21_V_per_m2": 2.57, "asymmetry": 0.0, "isotope": "45Sc", "quadrupole_coupling_size_MHz": 13.7, "highest_NQR_line_MHz": 2.93}, "Np": {"Vzz_1e21_V_per_m2": 33.4, "asymmetry": 0.0, "Vzz_axis": "along c"}, "O": {"Vzz_1e21_V_per_m2": 3.01, "asymmetry": 0.14, "isotope": "17O", "quadrupole_coupling_size_MHz": 1.86, "highest_NQR_line_MHz": 0.556}}}, "ground_state": {"method": "r²SCAN", "program": "dft", "energy_above_hull_meV_per_atom": 72, "magnetic_order": "none"}, "run_times": {"this_property": ["r²SCAN single point with electric field gradients (18 atoms, 196 k-points, 800 eV cutoff): 74 s on 4 vCPUs (Intel Xeon)."]}}